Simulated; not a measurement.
{"material": "amorphous Hf₆₉Sr₂₃Zr₈ oxynitride with 23% N", "family": "amorphous high-κ oxides", "design": {"base": "Hf", "second": "Sr", "second_percent": 23, "third": "Zr", "third_percent": 8, "fourth": null, "fourth_percent": 0, "nitrogen": 23}, "nominal_atomic_percent": {"Hf": 26.67, "N": 14.11, "O": 47.24, "Sr": 8.89, "Zr": 3.09}, "method": "One cell of this glass, which learned potentials quenched from the melt and DFT then relaxed. One cell's values scatter about the glass's. Springs kept the hot anions from pairing. So fast a quench leaves more disorder than a real glass has, and the composition may really crystallise or unmix. VASP then calculated the cells in r²SCAN+rVV10 at one k-point, without spin. A cell counts as relaxed if no force is over 0.15 eV/Å. A learned potential proposes how the ions follow a strain or a field, and directions in which it slides are pinned. That can leave one cell's modulus a fifth too high. The moduli are Voigt's averages, an upper bound. Neighbours are counted within 1.32 times the cation's usual distance to its three nearest anions, and their means are over the cations. The mean bond length averages each kind of bond's median. The formation energy is from the elements' crystals and molecules, whose runs had their own cutoff and k-meshes, with no correction. The electrons' responses are plain r²SCAN's. The spectrum is of independent electrons on a finer mesh, with the empty bands raised by HSE06's shift. Tauc's line is fitted where α is 30,000 to 200,000 per cm, and no gap is given where it ends well below the cells' lowest transitions. The index is at 633 nm, from ε∞ in a finite field, with that spectrum's dispersion.", "check_against_measurements": {"summary": "Against measurements on dense films and bulk glasses of oxides and oxynitrides, this method's mean error, and its root-mean-square error in a change, were: density 1% low and 5% (45 cases); Young's modulus 18% low and 21% (29 cases); index 1% high and 3% (34 cases); dielectric constant κ 3% low and 37% (76 cases); Tauc gap 13% low and 23% (31 cases, and 1 with no value). Over amorphous materials of all sorts, they were 1% high and 2% for 50 bond lengths, and 1% high and 13% for 53 coordination numbers. No formation energy or thermal conductivity was compared.", "properties": {"density": {"bar": "met", "least_change_taken_as_resolved": "12%"}, "Young's modulus": {"bar": "missed, with an error in a change of 21% (23% among films), against a bar of 11% and 64% for predicting no change", "least_change_taken_as_resolved": "26%"}, "refractive index": {"bar": "missed, with an error in a change of 4.1% among films, against a bar of 3.5% and 19% for predicting no change", "least_change_taken_as_resolved": "7%"}, "dielectric constant κ": {"bar": "missed, with an error in a change of 37% (45% among films), against a bar of 15% and 90% for predicting no change", "least_change_taken_as_resolved": "57%"}, "Tauc gap": {"bar": "missed, with an error in a change of 23%, against a bar of 9% and 39% for predicting no change", "least_change_taken_as_resolved": "26%"}, "mean bond length": {"bar": "missed, with an error in a change of 2.7% among films, against a bar of 2% and 22% for predicting no change", "least_change_taken_as_resolved": "4%"}, "mean coordination number": {"bar": "missed, with an error in a change of 13% (15% among films), against a bar of 10% and 69% for predicting no change", "least_change_taken_as_resolved": "17%"}}}, "atoms_in_the_cell": {"Hf": 27, "N": 14, "O": 48, "Sr": 9, "Zr": 3}, "density_g_per_cm3": 7.957, "youngs_modulus_gpa": 121.419, "mean_coordination": 6.0, "mean_bond_length_angstrom": 2.24, "formation_energy_ev_per_atom": -3.155, "static_dielectric_constant": 18.634, "refractive_index": 2.153, "tauc_gap_ev": 4.007, "bulk_modulus_gpa": 102.934, "shear_modulus_gpa": 46.578, "electronic_dielectric_constant": 4.431, "hse06_gap_between_levels_at_gamma_ev": 3.989, "failures": [], "structure_from_the_learned_potential": {"cubic_cell_side_angstrom": 11.331, "positions_angstrom": {"Hf": [[10.212, 0.167, 1.837], [1.87, 7.872, 8.985], [10.312, 0.954, 7.94], [9.422, 3.343, 2.427], [8.247, 4.145, 9.581], [0.125, 9.078, 3.655], [5.247, 6.994, 9.212], [11.208, 2.781, 10.329], [8.395, 1.224, 10.566], [9.219, 3.794, 6.111], [11.162, 5.395, 8.301], [7.121, 4.889, 3.928], [4.52, 10.239, 8.523], [6.466, 7.578, 5.647], [0.228, 5.52, 0.331], [2.816, 4.349, 9.67], [4.362, 2.328, 3.576], [1.31, 10.589, 6.89], [8.166, 7.026, 8.348], [6.967, 9.603, 11.027], [10.594, 8.244, 6.635], [1.621, 3.147, 1.867], [5.385, 4.509, 6.673], [9.568, 0.393, 4.877], [1.936, 0.078, 2.967], [8.071, 10.034, 7.321], [3.91, 5.524, 3.515]], "N": [[1.038, 9.711, 8.683], [5.177, 5.894, 5.075], [6.2, 6.532, 7.493], [8.421, 8.092, 6.602], [10.218, 10.343, 6.828], [1.594, 3.813, 11.321], [7.18, 2.838, 10.728], [9.507, 2.503, 9.135], [9.245, 4.347, 4.189], [10.167, 4.832, 10.38], [0.071, 11.115, 3.904], [11.231, 4.329, 2.062], [9.096, 1.373, 3.127], [9.591, 1.838, 6.248]], "O": [[2.037, 9.398, 3.143], [0.872, 1.136, 7.104], [0.389, 0.923, 9.776], [7.118, 5.993, 9.945], [9.897, 1.945, 0.502], [11.156, 4.492, 6.452], [5.229, 0.736, 7.962], [8.539, 0.093, 8.807], [5.505, 9.975, 1.161], [3.629, 4.396, 7.764], [3.003, 0.936, 4.386], [2.378, 6.675, 3.879], [2.649, 3.818, 3.569], [2.867, 10.894, 1.154], [4.066, 5.832, 10.252], [3.455, 2.056, 1.727], [8.615, 10.874, 0.432], [7.181, 4.027, 5.757], [3.684, 8.025, 8.21], [3.614, 11.257, 10.084], [6.073, 9.62, 7.335], [4.171, 2.972, 10.305], [0.93, 6.916, 7.28], [0.178, 10.434, 0.612], [5.349, 8.851, 9.988], [1.289, 6.072, 9.819], [1.024, 3.694, 8.714], [7.993, 8.832, 9.326], [9.669, 9.604, 2.72], [5.426, 8.966, 4.702], [7.48, 6.844, 4.076], [4.604, 2.896, 5.548], [7.787, 10.844, 5.404], [3.313, 10.383, 6.872], [5.464, 3.941, 3.034], [0.716, 1.407, 1.939], [7.769, 8.308, 0.848], [10.494, 7.581, 4.676], [4.553, 6.31, 1.893], [7.886, 4.596, 1.971], [5.459, 0.792, 2.833], [10.222, 7.343, 8.598], [6.268, 0.371, 10.601], [6.489, 3.618, 8.27], [2.155, 8.664, 10.795], [0.963, 9.069, 5.617], [9.012, 5.125, 7.815], [11.13, 7.259, 1.158]], "Sr": [[10.117, 8.778, 10.848], [0.337, 5.49, 4.296], [3.499, 8.394, 1.442], [5.759, 4.681, 0.598], [2.125, 2.982, 6.362], [3.204, 8.098, 5.579], [9.053, 6.993, 2.331], [5.268, 0.008, 5.59], [7.116, 9.973, 3.02]], "Zr": [[4.645, 0.429, 0.839], [5.653, 2.129, 9.347], [1.648, 10.682, 10.58]]}}, "structure_relaxed_by_dft": {"cubic_cell_side_angstrom": 11.262, "positions_angstrom": {"Hf": [[10.158, 0.113, 1.812], [1.835, 7.841, 8.87], [10.293, 0.969, 7.911], [9.304, 3.283, 2.407], [8.183, 4.173, 9.595], [0.153, 8.786, 3.391], [5.209, 6.931, 9.174], [11.139, 2.803, 10.332], [8.345, 1.223, 10.512], [9.134, 3.753, 6.114], [11.082, 5.382, 8.284], [7.047, 4.884, 3.938], [4.49, 10.125, 8.407], [6.416, 7.61, 5.645], [0.285, 5.545, 0.436], [2.793, 4.357, 9.661], [4.295, 2.315, 3.601], [1.323, 10.551, 6.704], [8.135, 7.007, 8.303], [6.928, 9.558, 10.952], [10.546, 8.201, 6.518], [1.598, 3.112, 1.921], [5.356, 4.531, 6.677], [9.525, 0.353, 4.843], [1.899, 11.26, 2.942], [8.032, 9.997, 7.286], [3.849, 5.486, 3.522]], "N": [[1.117, 9.718, 8.535], [5.121, 5.901, 5.061], [6.178, 6.486, 7.45], [8.396, 8.05, 6.551], [10.174, 10.304, 6.762], [1.583, 3.87, 0.063], [7.116, 2.831, 10.696], [9.467, 2.547, 9.112], [9.148, 4.304, 4.181], [10.091, 4.898, 10.436], [0.017, 10.902, 3.755], [11.119, 4.282, 2.072], [9.007, 1.308, 3.091], [9.563, 1.813, 6.211]], "O": [[2.113, 9.285, 3.087], [0.902, 1.155, 7.042], [0.415, 0.97, 9.738], [7.054, 6.008, 9.912], [9.82, 1.945, 0.527], [11.07, 4.44, 6.454], [5.365, 0.634, 7.898], [8.51, 0.13, 8.748], [5.481, 9.935, 1.145], [3.604, 4.432, 7.762], [2.899, 0.926, 4.372], [2.288, 6.618, 3.853], [2.578, 3.779, 3.635], [2.858, 10.876, 1.098], [4.022, 5.83, 10.283], [3.473, 2.134, 1.699], [8.58, 10.768, 0.383], [7.114, 4.002, 5.755], [3.665, 7.96, 8.123], [3.639, 11.202, 9.951], [6.042, 9.439, 7.189], [4.12, 2.928, 10.242], [0.913, 6.854, 7.206], [0.215, 10.356, 0.585], [5.317, 8.802, 9.897], [1.265, 6.071, 9.794], [1.012, 3.693, 8.719], [7.962, 8.835, 9.242], [9.613, 9.418, 2.539], [5.373, 8.937, 4.59], [7.422, 6.843, 4.054], [4.563, 2.876, 5.566], [7.74, 10.767, 5.355], [3.324, 10.33, 6.742], [5.388, 3.929, 3.064], [0.724, 1.374, 1.897], [7.692, 8.203, 0.801], [10.398, 7.491, 4.576], [4.498, 6.265, 1.9], [7.781, 4.557, 1.974], [5.394, 0.788, 2.848], [10.186, 7.349, 8.561], [6.254, 0.394, 10.568], [6.456, 3.614, 8.263], [2.096, 8.611, 10.694], [0.949, 8.985, 5.479], [8.962, 5.115, 7.816], [0.0, 7.273, 1.523]], "Sr": [[10.059, 8.697, 10.886], [0.292, 5.401, 4.296], [3.528, 8.347, 1.347], [5.646, 4.588, 0.636], [2.095, 3.024, 6.348], [3.189, 8.079, 5.468], [8.944, 6.867, 2.289], [5.271, 0.015, 5.511], [7.089, 9.85, 2.984]], "Zr": [[4.633, 0.481, 0.834], [5.615, 2.09, 9.276], [1.67, 10.643, 10.456]]}}, "run_times": ["melt and quench on the learned potential PET-MAD-S 1.6 (with VASP's single points, to correct its pressure), 6 runs (98 to 101 atoms): 6,199 to 9,953 s each on 4 vCPUs (AMD EPYC).", "r²SCAN+rVV10 relaxation in VASP, 6 runs (98 to 101 atoms): 420 to 2,061 s each on 16 vCPUs (AMD EPYC).", "r²SCAN response to a field in VASP, 4 runs (98 to 101 atoms): 1,881 to 2,629 s each on 16 vCPUs (AMD EPYC).", "r²SCAN+rVV10 force constants in VASP, 4 runs (98 to 101 atoms): 672 to 1,160 s each on 16 vCPUs (AMD EPYC).", "r²SCAN+rVV10 elastic constants in VASP, 6 runs (98 to 101 atoms): 1,006 to 2,847 s each on 16 vCPUs (AMD EPYC).", "HSE06 levels in VASP, 4 runs (98 to 101 atoms): 297 to 370 s each on 16 vCPUs (AMD EPYC).", "r²SCAN optical spectrum in VASP, 4 runs (98 to 101 atoms): 567 to 1,088 s each on 16 vCPUs (AMD EPYC, Intel Xeon)."]}